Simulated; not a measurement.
{"formula": "PbMgCdCl6", "space_group": "P-31c", "property": "relaxed structure and formation energy", "method": {"name": "r²SCAN+rVV10", "program": "dft"}, "notes": ["A learned potential took the relaxation's first steps, and DFT finished it. No distortion of lower symmetry was looked for, except any that an order of spins or orbitals brings, so the crystal may be unstable against one.", "The values with spin–orbit coupling rest on a further run, with no atom moved. All the others leave it out. In our tests on four compounds of Pb, formation energies lay 0.12 eV per atom below measured enthalpies on average without the coupling, and 0.03 below with it.", "The hull is built from a list of measured and predicted phases of these elements, in the same method. Most of those were relaxed by a learned potential and then loosely by DFT, which in a few left the potential's cell as it was.", "Without spin–orbit coupling, which lowers free atoms of Tl, Pb, Bi and Po, the cohesive energy is too high.", "The formation energy is relative to fcc Pb, hcp Mg, hcp Cd and Cl₂ molecules.", "Our list of phases has no other structure of this formula, so none was compared.", "Without spin–orbit coupling, the gap in r²SCAN+rVV10 of a halide of Tl or Pb is typically about 10% too narrow.", "With spin–orbit coupling a gap in r²SCAN+rVV10 is usually too narrow, so it needn't be nearer the real one than the gap without."], "values": {"formation_energy_eV_per_atom": -1.68, "energy_above_hull_meV_per_atom": 27, "cohesive_energy_eV_per_atom": 3.25, "band_gap_eV": 4.22, "gap_is_direct": false, "least_direct_gap_eV": 4.32, "density_g_per_cm3": 3.98, "volume_Å3_per_atom": 25.82, "magnetic_order": "none", "formation_energy_with_spin_orbit_eV_per_atom": -1.643, "band_gap_with_spin_orbit_eV": 3.51, "least_direct_gap_with_spin_orbit_eV": 3.52, "dimensions_of_bonding": 3, "is_polar": false, "nearest_neighbours_Å": {"Mg–Cl": 2.5, "Cd–Cl": 2.62, "Pb–Cl": 2.89}, "neighbours": {"Pb": "6 Cl at 2.89 Å [PbCl₆ octahedron]", "Mg": "6 Cl at 2.50 Å [MgCl₆ octahedron, angles 86 to 94°]", "Cd": "6 Cl at 2.62 Å [CdCl₆ octahedron, angles 81 to 94°]", "Cl": "1 Mg at 2.50 Å, 1 Cd at 2.62 Å and 1 Pb at 2.89 Å"}, "shortest_distances_of_other_pairs_Å": {"Mg–Cd": 3.81}, "lowest_mixture_of_other_formulas": [{"formula": "CdCl2", "space_group": "R-3m", "share_of_atoms": 0.333, "formation_energy_eV_per_atom": -1.429, "structure_is_from": "the Materials Project"}, {"formula": "MgCl2", "space_group": "R-3m", "share_of_atoms": 0.333, "formation_energy_eV_per_atom": -2.229, "structure_is_from": "the Materials Project"}, {"formula": "PbCl2", "space_group": "Pnma", "share_of_atoms": 0.333, "formation_energy_eV_per_atom": -1.464, "structure_is_from": "the Materials Project"}], "energy_above_that_mixture_meV_per_atom": 27}, "structure": {"cell": {"a": 6.607, "c": 12.296}, "sites": [["Pb", "2b", 0, 0, 0], ["Mg", "2c", "1/3", "2/3", 0.25], ["Cd", "2d", "2/3", "1/3", 0.25], ["Cl", "12i", 0.0136, 0.3687, 0.1326]], "relaxed_in": "r²SCAN+rVV10", "before_relaxation": {"source": "a calculated one from the Alexandria database", "space_group": "P-31c", "cell": {"a": 6.702, "c": 12.535}, "sites": [["Pb", "2b", 0, 0, 0], ["Mg", "2c", "1/3", "2/3", 0.25], ["Cd", "2d", "2/3", "1/3", 0.25], ["Cl", "12i", 0.0147, 0.3668, 0.1343]]}}, "notes_on_the_results": {"notes": ["Through its 6 Cl, Pb shares corners with 6 Mg and 6 Cd. Through its 6 Cl, Mg shares edges with 3 Cd, and corners with 6 Pb. Through its 6 Cl, Cd shares edges with 3 Mg, and corners with 6 Pb.", "No moments survive from a start with parallel spins.", "The band gap is indirect, from a point near k = (0.33, 0.33, 0.33) to M. The least direct gap lies at a point near k = (0.33, 0.33, 0.43). Here k is in the reciprocal axes of the conventional cell."], "on_the_method": {"known_error": "On compounds with a large volume per atom in our tests, it missed measured formation enthalpies by 0.06 eV per atom and volumes by 1.7% on average. Its competing phases and elements may have used any of our builds. Put on one zero, their energies agreed within 0.13 meV per atom in nine of ten, but about one magnetic run in fifty ended in another state."}}, "run_times": {"relaxation_and_ground_state": ["The learned potential PET-MAD, first guess at the structure, which DFT may not use (18 atoms): 8 s on 4 vCPUs (AMD EPYC).", "r²SCAN+rVV10 single point, 2 runs (18 atoms): 13 s (18 k-points) and 29 s (32 k-points, spin-polarised) on 4 vCPUs (Intel Xeon).", "r²SCAN+rVV10 single point (18 atoms, 108 k-points): 11 s on 16 vCPUs (Intel Xeon).", "r²SCAN+rVV10 relaxation (18 atoms, 32 k-points, 5 steps): 10 s on 16 vCPUs (Intel Xeon).", "r²SCAN+rVV10 single point with band energies, 3 runs (18 atoms, 32 k-points): from 6 s (bands at 15 k-points) to 11 s (bands at 31 k-points) on 16 vCPUs (Intel Xeon), summing to 27 s.", "r²SCAN+rVV10 single point with band energies, 3 runs (18 atoms, 32 k-points): from 15 s to 26 s (both of those: bands at 11 k-points) on 4 vCPUs (Intel Xeon), summing to 62 s.", "r²SCAN+rVV10+SOC single point with band energies, 2 runs (18 atoms, 18 k-points): 15 s (with a search for the band edges over many further k-points) and 26 s (bands at 11 k-points) on 16 vCPUs (Intel Xeon).", "Together these used 31 vCPU-minutes."]}}